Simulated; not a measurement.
{"material": "amorphous SiO₂/largely crystalline HfO₂ with an oxide layer of 50% Nb and 50% Tm", "family": "dipole layers between amorphous silica and largely crystalline hafnia", "design": {"dopant": "Tm", "codopant": "Nb", "share": 50}, "added_cations_1e14_per_cm2": {"Nb": 3.63, "Tm": 3.63}, "method": "Learned potentials made this structure. NEP89 quenched the two films, and PET-MAD relaxed them, and then, with every mass set to 25 u, melted the middle of the stack at 5000 K, held it at 3200 K for 4.5 ps, cooled it to 1400 K in 9 ps and then to 100 K, and relaxed it. r²SCAN in our DFT code at 500 eV (PAW, Γ point, dipole correction) then relaxed it for up to 12 steps, towards 0.12 eV/Å. Atoms tagged 0 stayed where the potentials put them, and those tagged 2 moved as one body. The undoped stacks' and crystalline oxides' values were calculated beforehand in our DFT code, with the same PAW files. A threshold shift is the vacuum step of a blank, which is the same stack with a layer of HfO₂, less this stack's. The learned potential is poor for open 4f shells, so it melted Lu in place of Tm, and only the DFT relaxation tells the two apart. There Tm is trivalent, with its 4f electrons held in the core, so their levels are left out of the gap.", "check_against_measurements": "This method missed its check: for six elements, differences between mean shifts were 0.32 V off, where 0.25 was allowed and predicting no change gives 0.44. That supports a large change's direction, and not its size. The other quantities are unchecked. No measured shift was compared for Nb. No measured shift was compared for Tm.", "limits": "There is no silicon channel, gate metal or fixed charge, and the layer was put at the interface by hand. The potentials have no explicit long-range electrostatics. PET-MAD's energies favour large dipoles more than r²SCAN's do, so it probably exaggerates differences between layers. The slab's free faces can set its gap. The melt's height is fixed by an assumed volume for each oxide, which the added thickness mostly repeats.", "note": "This is one small glass. Its step scatters from glass to glass by 0.6 to 1.2 V, depending on the layer, so only the mean of many is a prediction. A state's shares are as our DFT code divides it among the atoms, and another division would give other shares.", "caution": "Some of these results are doubtful; see the notes after them.", "zero_of_the_shifts": "The blank only adds HfO₂ to HfO₂, which should shift nothing, yet its vacuum step lies 0.26 ± 0.05 V from that of the stack with no layer, for an unknown cause. So the zero of these shifts is unsure by about that much, and those from the blank were mostly more negative than the measured ones. This layer's mean shift is negative from the blank and positive from the stack with no layer, so the calculation doesn't show which way it moves a threshold.", "threshold_shift_of_all_cells_V": {"mean": -0.153, "standard_error": 0.073, "cells": 128, "mean_from_the_stack_with_no_layer": 0.112}, "r2SCAN": {"vacuum_step_hafnia_less_silica_eV": -0.931, "slab_gap_eV": 3.62, "highest_filled_state_shares": {"O": 0.95, "Si": 0.0, "Hf": 0.04, "Nb": 0.0, "Tm": 0.01}, "lowest_empty_state_shares": {"O": 0.32, "Si": 0.0, "Hf": 0.06, "Nb": 0.61, "Tm": 0.0}, "threshold_shift_V": -0.562, "largest_force_left_eV_per_angstrom": 0.102, "dopants": {"Nb": {"effective_coordination_number": 4.76, "oxygen_bond_angstrom": 1.925, "share_of_its_oxygens_on_Si": 0.0, "share_of_its_oxygens_on_Hf": 0.84}, "Tm": {"effective_coordination_number": 5.14, "oxygen_bond_angstrom": 2.21, "share_of_its_oxygens_on_Si": 0.35, "share_of_its_oxygens_on_Hf": 0.76}}, "Si_O_Si_bridges": 44, "oxygens_on_one_Si": 8, "O_O_bonds": 0}, "HSE06_on_that_structure": {"vacuum_step_hafnia_less_silica_eV": -1.05, "slab_gap_eV": 4.713}, "structure_from_the_learned_potentials": {"cell_angstrom": [10.5, 10.5, 30.0], "elements": "O Si Si O O Si Si O O Si O O Si O O O O O Si O O O O O O O O O Si O O Si O O O Si Si O O O Si O O O Si O O Si O O Si Si Si O Si O O O O Si O O Si Si Si O Si Si O O O O Hf Hf O Hf Hf O O O Hf Hf O O O O O O O O O O Hf O O O Hf Hf Hf O O O O O O Hf O Hf O O O O O O O O O Hf Hf Hf O O O Hf O O O Hf O O Hf Hf Hf O O Hf O O Hf O O Hf O Hf O O Nb O O O Tm Nb O O Nb O Tm O O O Tm O O O Tm O O Nb", "tags": "100010111110100100110000101010101110111100001000010111000110101000100110121112112212122212122221121221112221121211222221211111121211212222111122111111111111111111111111", "positions_angstrom": [[10.268, 10.496, 10.4], [2.773, 7.508, 6.374], [5.548, 6.995, 7.178], [3.584, 1.217, 8.119], [2.618, 1.88, 10.513], [3.217, 6.475, 8.884], [10.392, 4.878, 10.845], [2.769, 3.125, 12.785], [3.95, 10.178, 10.417], [4.406, 9.702, 11.94], [8.262, 2.515, 9.502], [2.497, 7.604, 7.973], [2.672, 3.372, 11.182], [8.548, 8.969, 6.216], [0.393, 4.509, 6.953], [10.141, 8.677, 12.393], [6.854, 7.806, 7.69], [10.115, 5.268, 9.316], [3.834, 1.137, 9.715], [3.444, 5.717, 12.955], [9.142, 8.653, 8.786], [6.147, 5.694, 6.416], [2.276, 0.732, 5.986], [8.913, 0.657, 7.753], [1.263, 4.06, 10.895], [10.33, 0.14, 5.609], [0.279, 0.538, 13.134], [8.212, 4.478, 7.66], [9.938, 10.236, 11.991], [4.796, 1.503, 5.836], [9.149, 4.037, 11.448], [2.027, 4.667, 6.906], [3.026, 6.628, 10.449], [8.398, 10.39, 12.4], [5.181, 2.011, 10.036], [0.05, 9.358, 9.207], [5.32, 3.631, 9.834], [1.924, 0.122, 15.496], [5.822, 10.416, 12.214], [4.56, 8.08, 12.009], [6.69, 4.342, 7.117], [7.545, 0.778, 5.493], [4.416, 7.71, 6.222], [2.776, 3.269, 6.497], [7.16, 0.535, 11.622], [5.593, 3.934, 8.259], [2.401, 5.958, 5.938], [9.656, 5.201, 7.768], [9.346, 6.672, 7.157], [7.331, 2.122, 11.919], [8.824, 0.057, 6.221], [3.355, 6.979, 11.992], [0.654, 7.698, 11.621], [0.826, 8.225, 10.088], [1.202, 10.078, 6.314], [2.55, 5.073, 8.394], [4.798, 6.534, 8.538], [0.046, 6.219, 11.703], [3.944, 4.152, 10.511], [6.364, 1.635, 6.25], [6.597, 4.228, 10.632], [6.475, 1.238, 7.832], [7.865, 3.252, 10.906], [3.366, 1.736, 6.603], [7.773, 1.135, 8.815], [0.888, 9.844, 7.904], [6.617, 10.035, 16.094], [8.456, 7.984, 7.482], [6.737, 3.186, 6.005], [2.032, 7.816, 12.444], [7.349, 0.168, 10.039], [1.851, 8.677, 5.72], [1.692, 1.589, 16.99], [4.627, 2.238, 24.081], [5.167, 10.022, 15.423], [9.993, 4.024, 18.962], [1.112, 6.452, 20.481], [2.876, 1.09, 24.506], [2.062, 5.713, 15.819], [7.923, 3.07, 18.706], [2.874, 10.155, 22.978], [6.38, 10.154, 22.976], [10.473, 4.254, 14.245], [4.627, 3.491, 22.5], [7.918, 8.365, 19.197], [6.379, 8.781, 24.446], [9.877, 8.78, 24.458], [8.138, 8.743, 22.495], [6.63, 5.663, 16.947], [2.875, 6.342, 24.507], [0.736, 5.716, 18.646], [4.627, 0.766, 22.691], [9.874, 4.9, 22.982], [8.126, 6.019, 22.687], [6.378, 1.089, 24.504], [2.432, 7.953, 20.097], [7.729, 2.478, 20.69], [4.626, 7.488, 24.078], [0.94, 7.036, 16.712], [1.119, 8.742, 22.495], [8.129, 3.493, 22.498], [10.073, 7.829, 20.399], [5.124, 3.019, 18.57], [9.77, 2.568, 20.475], [1.126, 0.77, 22.689], [2.873, 4.902, 22.985], [4.625, 6.016, 22.692], [0.928, 1.232, 20.368], [4.806, 7.208, 15.012], [6.378, 3.53, 24.453], [4.614, 9.162, 19.389], [8.129, 0.769, 22.686], [0.9, 10.367, 18.783], [6.495, 0.973, 20.655], [1.126, 3.491, 22.502], [2.872, 8.782, 24.446], [6.377, 6.341, 24.505], [8.129, 2.236, 24.08], [6.377, 4.903, 22.982], [8.11, 7.218, 17.448], [4.628, 8.741, 22.495], [9.714, 3.68, 17.009], [1.125, 2.61, 18.765], [6.157, 4.595, 18.817], [8.087, 0.073, 15.506], [2.285, 2.718, 15.44], [9.866, 5.243, 20.877], [8.128, 7.488, 24.078], [6.973, 8.496, 16.528], [9.872, 3.528, 24.456], [2.752, 4.505, 14.479], [8.396, 1.778, 16.902], [1.123, 7.49, 24.079], [2.651, 0.19, 20.696], [9.874, 6.337, 24.507], [9.877, 10.15, 22.98], [9.876, 1.085, 24.507], [1.124, 6.017, 22.691], [4.427, 7.098, 20.581], [4.854, 6.061, 19.032], [8.202, 5.757, 18.947], [8.263, 6.854, 20.654], [2.876, 3.531, 24.457], [1.126, 2.236, 24.084], [9.964, 10.418, 20.883], [4.66, 4.339, 15.06], [9.536, 9.488, 19.185], [2.52, 8.356, 17.365], [3.265, 0.627, 17.938], [3.405, 10.152, 13.132], [10.247, 9.944, 15.132], [5.846, 5.749, 15.216], [0.943, 8.211, 15.172], [9.481, 6.234, 16.263], [2.846, 9.453, 18.938], [10.287, 1.145, 16.454], [2.186, 1.263, 13.711], [6.357, 7.063, 21.065], [6.544, 0.706, 17.281], [6.659, 4.277, 20.766], [3.384, 8.944, 15.233], [7.914, 3.0, 15.375], [2.906, 5.618, 20.958], [7.522, 5.547, 14.355], [5.254, 0.983, 18.923], [8.751, 0.486, 18.581], [9.89, 8.447, 17.507], [9.057, 4.513, 15.266]]}, "structure_after_r2SCAN": {"cell_angstrom": [10.5, 10.5, 30.0], "elements": "O Si Si O O Si Si O O Si O O Si O O O O O Si O O O O O O O O O Si O O Si O O O Si Si O O O Si O O O Si O O Si O O Si Si Si O Si O O O O Si O O Si Si Si O Si Si O O O O Hf Hf O Hf Hf O O O Hf Hf O O O O O O O O O O Hf O O O Hf Hf Hf O O O O O O Hf O Hf O O O O O O O O O Hf Hf Hf O O O Hf O O O Hf O O Hf Hf Hf O O Hf O O Hf O O Hf O Hf O O Nb O O O Tm Nb O O Nb O Tm O O O Tm O O O Tm O O Nb", "tags": "100010111110100100110000101010101110111100001000010111000110101000100110121112112212122212122221121221112221121211222221211111121211212222111122111111111111111111111111", "positions_angstrom": [[10.364, 10.502, 10.397], [2.773, 7.508, 6.374], [5.548, 6.995, 7.178], [3.584, 1.217, 8.119], [2.696, 1.887, 10.545], [3.217, 6.475, 8.884], [10.44, 4.882, 10.838], [2.962, 3.232, 12.731], [4.078, 10.202, 10.365], [4.577, 9.709, 11.856], [8.266, 2.525, 9.484], [2.497, 7.604, 7.973], [2.735, 3.413, 11.147], [8.548, 8.969, 6.216], [0.393, 4.509, 6.953], [10.211, 8.684, 12.38], [6.854, 7.806, 7.69], [10.115, 5.268, 9.316], [3.896, 1.166, 9.703], [3.616, 5.836, 12.915], [9.142, 8.653, 8.786], [6.147, 5.694, 6.416], [2.276, 0.732, 5.986], [8.913, 0.657, 7.753], [1.298, 4.034, 10.862], [10.33, 0.14, 5.609], [0.552, 0.511, 13.102], [8.212, 4.478, 7.66], [10.109, 10.264, 12.014], [4.796, 1.503, 5.836], [9.2, 4.034, 11.445], [2.027, 4.667, 6.906], [3.022, 6.61, 10.438], [8.589, 10.536, 12.407], [5.235, 2.043, 10.032], [0.05, 9.358, 9.207], [5.366, 3.66, 9.834], [2.337, 0.207, 15.445], [6.009, 10.343, 12.186], [4.676, 8.091, 11.867], [6.69, 4.342, 7.117], [7.545, 0.778, 5.493], [4.416, 7.71, 6.222], [2.776, 3.269, 6.497], [7.306, 0.557, 11.626], [5.593, 3.934, 8.259], [2.401, 5.958, 5.938], [9.656, 5.201, 7.768], [9.346, 6.672, 7.157], [7.34, 2.154, 11.898], [8.824, 0.057, 6.221], [3.433, 7.05, 11.931], [0.714, 7.705, 11.587], [0.824, 8.191, 10.039], [1.202, 10.078, 6.314], [2.55, 5.073, 8.394], [4.798, 6.534, 8.538], [0.128, 6.218, 11.697], [3.98, 4.196, 10.45], [6.364, 1.635, 6.25], [6.646, 4.269, 10.616], [6.475, 1.238, 7.832], [7.903, 3.276, 10.892], [3.366, 1.736, 6.603], [7.773, 1.135, 8.815], [0.888, 9.844, 7.904], [7.096, 10.226, 15.956], [8.456, 7.984, 7.482], [6.737, 3.186, 6.005], [2.118, 7.899, 12.345], [7.434, 0.161, 10.044], [1.851, 8.677, 5.72], [2.168, 1.696, 16.903], [5.2, 2.458, 23.907], [5.65, 10.182, 15.282], [10.543, 4.232, 18.795], [1.677, 6.668, 20.346], [3.449, 1.309, 24.331], [2.599, 5.76, 15.835], [8.452, 3.275, 18.549], [3.447, 10.375, 22.803], [6.953, 10.374, 22.802], [11.009, 4.419, 14.116], [5.2, 3.711, 22.325], [8.485, 8.547, 19.013], [6.952, 9.001, 24.272], [10.45, 9.0, 24.283], [8.711, 8.963, 22.32], [7.156, 5.84, 16.776], [3.448, 6.562, 24.332], [1.276, 5.931, 18.51], [5.2, 0.986, 22.516], [10.448, 5.12, 22.808], [8.7, 6.238, 22.512], [6.951, 1.309, 24.33], [2.972, 8.184, 19.998], [8.292, 2.691, 20.53], [5.2, 7.708, 23.904], [1.492, 7.138, 16.609], [1.692, 8.962, 22.32], [8.702, 3.713, 22.323], [10.625, 8.045, 20.213], [5.646, 3.239, 18.431], [10.326, 2.776, 20.318], [1.699, 0.989, 22.514], [3.446, 5.122, 22.81], [5.198, 6.236, 22.517], [1.49, 1.46, 20.229], [5.316, 7.346, 14.837], [6.951, 3.75, 24.278], [5.169, 9.331, 19.232], [8.702, 0.989, 22.512], [1.451, 10.577, 18.612], [7.047, 1.198, 20.527], [1.699, 3.711, 22.328], [3.446, 9.001, 24.272], [6.95, 6.56, 24.33], [8.702, 2.456, 23.905], [6.95, 5.122, 22.807], [8.628, 7.409, 17.271], [5.201, 8.961, 22.32], [10.245, 3.897, 16.856], [1.676, 2.814, 18.624], [6.707, 4.796, 18.654], [8.56, 0.273, 15.382], [2.743, 2.787, 15.352], [10.43, 5.452, 20.714], [8.701, 7.708, 23.903], [7.484, 8.688, 16.375], [10.446, 3.748, 24.281], [3.187, 4.571, 14.437], [8.877, 1.965, 16.752], [1.696, 7.709, 23.904], [3.24, 0.431, 20.509], [10.447, 6.557, 24.332], [10.45, 10.37, 22.805], [10.45, 1.305, 24.333], [1.697, 6.237, 22.516], [5.006, 7.328, 20.421], [5.434, 6.288, 18.88], [8.776, 5.947, 18.758], [8.818, 7.033, 20.471], [3.45, 3.751, 24.283], [1.699, 2.455, 23.91], [10.539, 10.63, 20.71], [5.153, 4.485, 14.863], [10.084, 9.694, 19.023], [3.038, 8.488, 17.269], [3.816, 0.787, 17.782], [3.634, 10.174, 13.081], [10.71, 9.946, 15.221], [6.353, 5.888, 15.042], [1.556, 8.273, 15.047], [10.011, 6.439, 16.1], [3.396, 9.631, 18.797], [10.751, 1.311, 16.348], [2.444, 1.335, 13.63], [6.93, 7.3, 20.905], [7.026, 0.889, 17.154], [7.243, 4.52, 20.597], [3.855, 9.072, 15.143], [8.425, 3.21, 15.248], [3.471, 5.831, 20.782], [8.039, 5.728, 14.192], [5.752, 1.204, 18.82], [9.256, 0.69, 18.482], [10.399, 8.716, 17.253], [9.578, 4.714, 15.115]]}, "notes_on_the_results": {"known_limit": "Where our DFT code holds a lanthanide's 4f shell in the core, it uses pslibrary's PAW files with an added f projector. That projector was set by agreement with VASP, so a repeat in VASP isn't wholly independent. "}, "run_times": ["melt and quench of 2 cells with the learned potential PET-MAD, 64 runs (168 atoms): 2,195 to 6,364 s each on 4 vCPUs (AMD EPYC, Intel Xeon).", "r²SCAN relaxation in our DFT code, 128 runs (168 atoms): 156 to 834 s each on 16 vCPUs (AMD EPYC, Intel Xeon).", "HSE06 single point in our DFT code, 4 runs (168 atoms): 662 to 961 s each on 16 vCPUs (AMD EPYC)."]}